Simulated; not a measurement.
{"formula": "SrClF", "space_group": "P4/nmm", "property": "Seebeck coefficient against doping and temperature", "of": {"carriers": "electrons"}, "method": {"name": "Boltzmann equation at a constant relaxation time, on HSE06's bands with spin–orbit coupling, as our own script fitted them to its levels and r²SCAN's", "program": "The DFT code and BoltzTraP2 26.3.1", "known_error": "In our only tests with gaps over 1 eV in r²SCAN, on three oxides and TiCoSb, whose gaps reach 2.2 eV, it fell short of all 14 measured coefficients, typically by a third."}, "notes": ["BoltzTraP2 interpolated the bands from 102 k-points that symmetry leaves distinct, and misses further points near the edges by about 1 meV.", "Each mass is that of one parabolic band with as many electrons and the same conductivity or Seebeck coefficient.", "The values without an axis are for grains of all orientations side by side.", "While one sign of carrier conducts, the coefficient depends on how the relaxation time changes with energy, and not on its length. The second set of values has scattering in proportion to the density of states, which in doped crystals missed measurements by more, nearly always falling short, and sometimes had the wrong sign.", "Doping only moves the Fermi level in the static crystal's bands, which is crude at 10²¹ per cm³. Phonon drag and polarons are left out, and whether the crystal can be so doped or so heated isn't calculated.", "The remaining notes are on the crystal's structure and ground state.", "The gap of a halide in r²SCAN is typically 25 to 35% too narrow, by our tests."], "caution": "Some of these results are doubtful; see the notes after them.", "structure": {"origin_choice": 2, "cell": {"a": 4.124, "c": 6.98}, "sites": [["Sr", "2c", 0.25, 0.25, 0.2002], ["Cl", "2c", 0.25, 0.25, 0.6453], ["F", "2a", 0.75, 0.25, 0]], "relaxed_in": "r²SCAN", "starting_structure": "a measured one from the Crystallography Open Database"}, "values": {"net_doping_per_cm3": [1e+18, 1e+19, 1e+20, 1e+21], "seebeck_coefficient_microvolt_per_K": {"300 K": [-420, -228, -76, null], "600 K": [-511, -315, -139, null], "900 K": [-569, -372, -189, null]}, "seebeck_coefficient_with_scattering_by_density_of_states_microvolt_per_K": {"300 K": [-372, -186, -52, null], "600 K": [-462, -268, -97, null], "900 K": [-513, -317, -134, null]}, "seebeck_coefficient_by_axis_microvolt_per_K": {"a": {"300 K": [-420, -228, -76, null], "600 K": [-511, -315, -138, null], "900 K": [-569, -372, -188, null]}, "c": {"300 K": [-420, -228, -76, null], "600 K": [-512, -316, -140, null], "900 K": [-572, -375, -192, null]}}, "conductivity_over_relaxation_time_1e18_per_ohm_m_s": {"300 K": [0.051, 0.51, 5.1, null], "600 K": [0.051, 0.51, 5.0, null], "900 K": [0.05, 0.5, 5.0, null]}, "conductivity_over_relaxation_time_by_axis_1e18_per_ohm_m_s": {"a": {"300 K": [0.061, 0.61, 6.0, null], "600 K": [0.06, 0.6, 6.0, null], "900 K": [0.06, 0.6, 5.9, null]}, "c": {"300 K": [0.032, 0.32, 3.2, null], "600 K": [0.032, 0.32, 3.2, null], "900 K": [0.032, 0.32, 3.2, null]}}, "fermi_level_above_the_conduction_band_bottom_eV": {"300 K": [-0.06, 0.01, 0.13, null], "600 K": [-0.18, -0.05, 0.12, null], "900 K": [-0.31, -0.13, 0.09, null]}, "conductivity_mass_in_electron_masses": {"300 K": [0.55, 0.55, 0.56, null], "600 K": [0.55, 0.55, 0.56, null], "900 K": [0.56, 0.56, 0.56, null]}, "seebeck_mass_in_electron_masses": {"300 K": [0.57, 0.57, 0.57, null], "600 K": [0.57, 0.57, 0.59, null], "900 K": [0.6, 0.6, 0.62, null]}, "highest_power_factor_over_relaxation_time_1e10_W_per_m_K2_s": {"300 K": 3.3, "600 K": 12, "900 K": 25}, "doping_at_that_power_factor_per_cm3": {"300 K": 4e+19, "600 K": 8e+20, "900 K": 9e+20}, "seebeck_coefficient_at_that_power_factor_microvolt_per_K": {"300 K": -130, "600 K": -57, "900 K": -76}, "with_a_coefficient_of_at_least_100_microvolt_per_K": {"highest_power_factor_over_relaxation_time_1e10_W_per_m_K2_s": {"600 K": 10, "900 K": 24}, "doping_at_that_power_factor_per_cm3": {"600 K": 2e+20, "900 K": 5e+20}, "seebeck_coefficient_at_that_power_factor_microvolt_per_K": {"600 K": -100, "900 K": -101}}, "gap_of_these_bands_eV": 7.31}, "ground_state": {"method": "r²SCAN", "program": "dft", "energy_above_hull_meV_per_atom": 0, "magnetic_order": "none"}, "notes_on_the_results": {"notes": ["The bands are r²SCAN's, corrected by a fit to HSE06's own levels at 55 k-points. Near the edges the fit misses a point that is left out of it by about 4 meV, on average.", "The bands have a gap of 7.31 eV, against a gap of 6.47 eV in r²SCAN with spin–orbit coupling.", "Within 0.3 eV of their bottom, the conduction bands have minima at Γ (one valley) and at Γ (one valley, 0.29 eV higher).", "A null Seebeck coefficient at one doping is where the Fermi level would lie over 0.5 eV beyond the gap, which wasn't calculated.", "The highest power factor is sought among the dopings of 10¹⁷ to 10²¹ per cm³ that give the coefficient the carriers' own sign, and leave the Fermi level within 0.5 eV of the gap. At 900 K it is still rising at one of those limits. At 600 and 900 K its coefficient is under 100 μV/K in size, so the carriers' own conduction of heat would leave a poor thermoelectric."]}, "run_times": {"this_property": ["r²SCAN+SOC single point with band energies, 2 runs (6 atoms, 72 k-points): 7 s (bands at 50 k-points) and 7 s (bands at 52 k-points) on 16 vCPUs (AMD EPYC).", "r²SCAN+SOC single point with band energies, 2 runs (6 atoms, 72 k-points): 12 s (bands at 20 k-points) and 12 s (bands at 12 k-points) on 4 vCPUs (AMD EPYC).", "Gaussian-process model of a hybrid's correction to the bands, 3 runs: 1 s each on 4 vCPUs (Intel Xeon), summing to 3 s.", "HSE06+SOC single point with band energies, 2 runs (6 atoms, 75 k-points, light settings): 31 s (bands at 19 k-points) and 34 s (bands at 24 k-points) on 16 vCPUs (AMD EPYC).", "BoltzTraP2, band interpolation and Boltzmann transport (6 atoms, 8 bands, 102 irreducible k-points): 5 s on 4 vCPUs (Intel Xeon).", "BoltzTraP2, band interpolation and search for valleys (6 atoms, 8 bands, 102 irreducible k-points): 2 s on 4 vCPUs (Intel Xeon).", "Together these used 23 vCPU-minutes."]}}